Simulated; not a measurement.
{"formula": "CeTmS3", "space_group": "P2_1/m", "property": "magnetic ground state among collinear orders", "method": {"name": "r²SCAN", "program": "our DFT code", "known_error": "On compounds of Ce, Yb and the actinides in our tests, it told rightly whether a magnet has a net moment or is an antiferromagnet in 29 of 41, and gave moments to 30 of 43 that have no magnetic order. Its competing phases and elements may have used any of our builds. Put on one zero, their energies agreed within 0.13 meV per atom in nine of ten, but about one magnetic run in fifty ended in another state."}, "notes": ["The moments are spins alone, and a site's is that within a sphere whose radius is about 0.4 of its atom's shortest bond.", "A label such as Ce1 counts that element's sites, in the structure's order.", "Tm is calculated as trivalent, with its 4f electrons held in the core, so their moment and levels are left out. Its PAW file is pslibrary's, regenerated with an added f projector that was set by agreement with VASP.", "r²SCAN leaves the 4f electron of trivalent Ce at the Fermi level, which can make an insulator a metal. A partly filled 4f shell has several states in r²SCAN, and a calculation can end in one that is up to 0.1 eV per atom above the lowest.", "Beside the open 4f shell of trivalent Ce, Eu or Yb, the gap in r²SCAN usually opens at the 4f levels, and was 4 to 8 times too narrow in our tests on five oxides.", "The moment on Ce is the spin alone, without the orbital moment, which opposes the spin and is usually larger."], "caution": "Some of these results are doubtful; see the notes after them.", "structure": {"cell": {"a": 11, "b": 3.956, "c": 21.474, "beta": 101.3}, "sites": [["Ce", "2e", 0.0903, 0.25, 0.364], ["Ce", "2e", 0.2002, 0.25, 0.0371], ["Ce", "2e", 0.3089, 0.25, 0.2335], ["Ce", "2e", 0.6975, 0.25, 0.2661], ["Tm", "2e", 0.0295, 0.25, 0.8507], ["Tm", "2e", 0.1804, 0.25, 0.5461], ["Tm", "2e", 0.4464, 0.25, 0.9168], ["Tm", "2e", 0.522, 0.25, 0.5871], ["S", "2e", 0.0366, 0.25, 0.2294], ["S", "2e", 0.1254, 0.25, 0.6628], ["S", "2e", 0.2539, 0.25, 0.8246], ["S", "2e", 0.3648, 0.25, 0.4647], ["S", "2e", 0.4549, 0.25, 0.1346], ["S", "2e", 0.4935, 0.25, 0.7199], ["S", "2e", 0.6427, 0.25, 0.0137], ["S", "2e", 0.6576, 0.25, 0.4017], ["S", "2e", 0.7473, 0.25, 0.6728], ["S", "2e", 0.795, 0.25, 0.8648], ["S", "2e", 0.9139, 0.25, 0.536], ["S", "2e", 0.9422, 0.25, 0.0568]], "relaxed_in": "r²SCAN", "starting_structure": "a calculated one from the Materials Project"}, "values": {"magnetic_order_without_the_4f_moments_of_Tm": "ferromagnetic", "kind_of_order_is_decided_in_this_method": false, "net_moment_without_the_4f_moments_of_Tm_μB_per_formula_unit": 1.0, "magnetisation_without_the_4f_moments_of_Tm_T": 0.1, "site_moments_without_the_4f_moments_of_Tm_μB": {"Ce1": 0.98, "Ce2": 0.99, "Ce3": 0.96, "Ce4": 0.98}, "list_of_orders_from_another_structure_or_filling": [{"order": "spins opposed in all of the Ce1–Ce1 pairs at 3.96 Å, none of the Ce1–Ce3 pairs at 4.04 Å, all at 5.65 Å, all of the Ce2–Ce3 pairs at 5.73 Å and all of the Ce3–Ce4 pairs at 5.76 Å", "energy_meV_per_magnetic_atom": -55}, {"order": "spins opposed in all of the Ce1–Ce1 pairs at 3.96 Å, all of the Ce1–Ce3 pairs at 4.04 Å, none at 5.65 Å, all of the Ce2–Ce3 pairs at 5.73 Å and all of the Ce3–Ce4 pairs at 5.76 Å", "energy_meV_per_magnetic_atom": -55}, {"order": "spins opposed in all of the Ce1–Ce1 pairs at 3.96 Å, all of the Ce1–Ce3 pairs at 4.04 Å, none at 5.65 Å, none of the Ce2–Ce3 pairs at 5.73 Å and all of the Ce3–Ce4 pairs at 5.76 Å", "energy_meV_per_magnetic_atom": -55}, {"order": "parallel spins", "energy_meV_per_magnetic_atom": 0}]}, "ground_state": {"method": "r²SCAN", "program": "our DFT code", "energy_above_hull_meV_per_atom": 2}, "notes_on_the_results": {"notes": ["By their coarse meshes of k-points, the list's energies can be several meV off.", "The magnetic order is undecided, since the lowest states are too close to rank with confidence. One of them has a net moment of 0.3 μB per formula unit, and the values are for another. The pairs that S bridges at over 140° are Ce–S–Ce at 5.65 to 6.60 Å (150 to 168°).", "This is the lowest state found from 51 collinear starts. The list's distances and energies, per Ce, are from rougher runs with fewer k-points, on the structure to which parallel spins first relaxed. With the full k-points, the best other state (spins opposed in none of the Ce1–Ce1 pairs at 3.96 Å, all of Ce1–Ce3 at 4.04 Å, all at 5.65 Å, none of Ce2–Ce3 at 5.73 Å and half of Ce3–Ce4 at 5.76 Å) lies 0.7 meV per Ce higher. The list leaves out further states, from −55 up.", "Parallel spins gain 39 meV per Ce by a distortion that changes the crystal's symmetry, to which an opposed order led, and the comparison allows for that. Much of that gain may come from another filling of the f orbitals, and not from the atoms' moves.", "A distortion to a lower symmetry shifts atoms by up to 0.03 Å, which is averaged out in the structure that is given. Before that averaging, Ce3 has 8 S at 2.90 to 2.98 Å.", "The list is from before parallel spins gained 39 meV per Ce, so its differences hold much of that gain, and aren't couplings of the spins."]}}